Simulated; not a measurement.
{"formula": "Hf2IrGa2", "space_group": "P4/mnc", "property": "optical response and colour of a metal", "method": {"name": "r²SCAN", "program": "dft", "known_error": "In our tests on 21 metals, its reflectance near 633 nm missed the measured one by 4 percentage points in the median, but by 19 to 28 in copper, TiN and AuAl₂, and in an earlier test by 38 in VN."}, "notes": ["The spectrum is that of independent particles, without local fields or spin–orbit coupling. The free electrons' damping isn't calculated, but taken as 0.1 eV. The transitions between bands are smeared by 0.1 eV, and their lifetimes, which would smooth peaks and dips, are left out.", "A reflectance is a flat surface's at normal incidence, and the colour is that of its mirror reflection in daylight. They and ε are means over polarisations. The film is free-standing and has that mean ε, and the sunlight is AM1.5G. The sphere is far smaller than the wavelength, and a value for a range is a mean over photon energy."], "caution": "Some of these results are doubtful; see the notes after them.", "values": {"unscreened_plasma_energy_of_free_electrons_eV": null, "polarisation_of_plasmon_and_onset": "none, as they are those of the mean ε", "lowest_plasmon_eV": null, "interband_onset_eV": null, "reflectance_percent": {"450 nm": 48, "550 nm": 49, "633 nm": 53, "650 nm": 54}, "permittivity_at_633_nm": {"ε1": 8.3, "ε2": 23}, "interband_ε2": {"0.5 eV": 22, "0.75 eV": 22, "1 eV": 22, "1.25 eV": 25, "1.5 eV": 26, "2 eV": 22, "3 eV": 17, "5 eV": 9.4}, "colour_CIELAB": {"L*": 76, "a*": 3, "b*": 2, "C*": 4}, "sunlight_absorbed_by_an_opaque_piece_percent": 49, "daylight_through_a_10_nm_film_percent": 22, "width_of_hyperbolic_range_eV": 0.0, "absorption_of_a_small_sphere_in_water_um2_per_um3": {"400 to 700 nm": 11, "700 to 1350 nm": 3.3}, "mean_interband_ε2_from_800_to_2500_nm": 23}, "structure": {"cell": {"a": 6.567, "c": 7.92}, "sites": [["Hf", "8h", 0.1702, 0.3258, 0], ["Ir", "4e", 0, 0, 0.2972], ["Ga", "8g", 0.1333, 0.6333, 0.25]], "relaxed_in": "r²SCAN", "starting_structure": "a calculated one from the Alexandria database"}, "ground_state": {"method": "r²SCAN", "program": "dft", "energy_above_hull_meV_per_atom": 19, "magnetic_order": "none"}, "notes_on_the_results": {"notes": ["In this method it is a semimetal, whose few free carriers depend on how the Fermi level is smeared. Their plasma energy comes out about 1.4 eV (1.3 across c and 1.7 along c), which is too rough to count as a value, and the plasmon gets none either.", "Up to 8 eV, the mean ε₂ of the transitions between bands has a local peak of 26 at 1.4 eV. It is already over 1 at 0.3 eV, the lowest energy that is looked at, so no onset is given.", "At 633 nm, by axis, ε is 13 + 25i across c and −0.68 + 19i along c.", "The absorption of a small sphere of it in water has no strong, clear peak between 0.5 and 5 eV, but rises to 45 μm² per μm³ by 5 eV. The sphere's plasmon needs ε₁ near −3.5 and a small ε₂.", "From 5.36 eV to 6.61 eV, ε₁ is negative for one polarisation and positive for another, and that is the widest of several such stretches. But to count as hyperbolic it has to be larger in size than ε₂ in both, and no such range is 0.05 eV wide. Within that stretch it comes nearest at 5.88 eV, where ε is 1.3 + 8.5i across c and −1.1 + 9.6i along c."]}, "run_times": {"this_property": ["r²SCAN single point with independent-particle optics (20 atoms, 192 k-points, 48-point k-mesh for the optics, 355 bands, k·p interpolation between the k-points): 5.5 min on 4 vCPUs (Intel Xeon)."]}}